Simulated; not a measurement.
{"formula": "Cu2ZnIn2S5", "space_group": "Cm", "property": "point defect", "of": {"defect": "Al on Zn's site"}, "method": {"name": "HSE06 supercell at one k-point, with the atoms held where r²SCAN left them after a search in PBEsol, and corrected for its size", "program": "VASP 6.6.1, with our DFT code for the band gap and the permittivities, and pydefect 0.10.1 for the correction"}, "notes": ["Only the nearest neighbours are listed, so longer bonds may be left out.", "A shallow level's depth isn't the hybrid's own, since the model takes its mass and permittivity from the study in r²SCAN.", "The remaining notes are on the crystal's structure and ground state.", "r²SCAN puts Cu's and Ag's filled d levels too high, so such a compound's gap is typically 0.6 to 1.1 eV too narrow, and can close."], "caution": "Some of these results are doubtful; see the notes after them.", "values": {"host_band_gap_eV": 1.16, "stable_charges": [1, 0], "transition_levels": [{"charges": "+1/0", "above_valence_band_eV": 1.14, "below_conduction_band_eV": 0.02, "kind": "shallow donor"}]}, "structure": {"cell": {"a": 20.263, "b": 3.91, "c": 5.477, "beta": 105.68}, "sites": [["Cu", "2a", 0, 0, 0], ["Cu", "2a", 0.1998, 0, 0.2017], ["Zn", "2a", 0.4062, 0, 0.4154], ["In", "2a", 0.5965, 0, 0.6031], ["In", "2a", 0.8025, 0, 0.8183], ["S", "2a", 0.1005, 0, 0.3269], ["S", "2a", 0.3004, 0, 0.5311], ["S", "2a", 0.4963, 0, 0.7749], ["S", "2a", 0.7001, 0, 0.98], ["S", "2a", 0.9073, 0, 0.1755]], "relaxed_in": "r²SCAN", "starting_structure": "a calculated one from the Materials Project"}, "ground_state": {"method": "r²SCAN", "program": "our DFT code", "energy_above_hull_meV_per_atom": 12, "magnetic_order": "none"}, "notes_on_the_results": {"notes": ["Charges from +1 to −1 were calculated, in a supercell of 50 atoms whose images lie 9.5 Å apart. There, at one mean-value k-point, away from Γ, VASP relaxed eleven defect structures with PBEsol, and then, with r²SCAN, the best at each charge that the defect held. A relaxation stops, often at its first step in the second functional, once it is predicted to gain under 4 meV more in the first or 8 meV in the second, and that gain is counted. One that runs out of steps may have up to 50 meV left. The size correction (after Kumagai and Oba) uses a static permittivity of 10.5 to 10.9 by axis, from our DFT code's perturbation theory with r²SCAN. That functional gives this crystal a direct gap of only 0.32 eV, so the permittivity is a rough one, from a coarse k-mesh that avoids the points of high symmetry.", "VASP then ran HSE06 on two of the defect's structures and on the perfect cell, with the atoms held. Those are the states that were stable in r²SCAN or might become so, and the hybrid hasn't tested any other charge. The valence-band top is the perfect cell's highest level, moved by r²SCAN's step from its k-point to the true top, and the gap of 1.2 eV is HSE06's by our DFT code.", "As the Fermi level rises through the gap, the defect's charge goes from +1 to 0. (+1/0) is shallow: no deeper state of its electron was found, and a hydrogen-like model with a calculated band mass of 0.14 free-electron masses binds it by roughly 0.017 eV. No negative state was found to be stable in the gap.", "Counting from the valence-band top, the study from r²SCAN's energies, in the same gap, has (+1/0) shallow, about 0.017 eV from the conduction-band bottom by a hydrogen-like model.", "At a charge of +1, it has 4 S at 2.24 to 2.31 Å, where Zn had 4 S at 2.29 to 2.39 Å."], "on_the_method": {"known_error": "Twenty donors' levels were 0.13 eV from measured ones on average, but the eight deeper than 0.1 eV were 0.3 off and the worst 1.2."}}, "run_times": {"this_property": ["Our DFT code, r²SCAN single point (10 atoms, 48 k-points): 11 s on 4 vCPUs (Intel Xeon 6975P-C).", "Our DFT code, HSE06 single point (10 atoms, 100 k-points): 2.9 min on 16 vCPUs (AMD EPYC).", "Our DFT code, r²SCAN single point with band energies (10 atoms, 100 k-points, bands at 4 k-points): 15 s on 4 vCPUs (AMD EPYC).", "Our DFT code, r²SCAN DFPT permittivity and Born charges with their ground state (10 atoms, 48 k-points): 2.2 min on 16 vCPUs (AMD EPYC).", "Our DFT code, r²SCAN DFPT Γ-point phonons with their ground state (10 atoms, 48 k-points): 14 min on 16 vCPUs (AMD EPYC).", "pydefect, finite-size charge corrections, 18 runs: 2 to 3 s each on 4 vCPUs, summing to 41 s.", "Its runs, timed or not, include those on the perfect crystal, and the semilocal search for the defect's structures."]}}